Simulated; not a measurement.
{"formula": "SrAg6In4", "space_group": "P-6", "property": "relaxed structure and formation energy", "method": {"name": "r²SCAN", "program": "dft", "known_error": "On alloys and other crystals with few anions or none in our tests, it missed measured formation enthalpies by 0.05 eV per atom and volumes by 1.5% on average. Its competing phases and elements may have used any of our builds. Put on one zero, their energies agreed within 0.13 meV per atom in nine of ten, but about one magnetic run in fifty ended in another state."}, "notes": ["A learned potential took the relaxation's first steps, and DFT finished it. No distortion of lower symmetry was looked for, except any that an order of spins or orbitals brings, so the crystal may be unstable against one.", "The hull is built from a list of measured and predicted phases of these elements, in the same method. Most of those were relaxed by a learned potential and then loosely by DFT, which in a few left the potential's cell as it was.", "In our tests the cohesive energies of 22 transition metals missed by 0.4 eV per atom on average, and a compound carries its elements' errors in proportion.", "The states at the Fermi level are averaged over about 0.1 eV.", "A label such as Ag1 counts that element's sites, in the structure's order.", "The formation energy is relative to fcc Sr (ferromagnetic in r²SCAN, unlike the real metal; the moments lower that metal by about 8 meV per Sr atom), fcc Ag and tetragonal In.", "Our list of phases has no other structure of this formula, so none was compared."], "values": {"formation_energy_eV_per_atom": -0.176, "energy_above_hull_meV_per_atom": 34, "cohesive_energy_eV_per_atom": 2.78, "band_gap_eV": 0.0, "states_at_fermi_level_per_eV_per_atom": 0.4, "unenhanced_sommerfeld_coefficient_mJ_per_K2_per_mol_of_atoms": 0.95, "density_g_per_cm3": 8.13, "volume_Å3_per_atom": 22.16, "magnetic_order": "none", "dimensions_of_bonding": 3, "is_polar": false, "nearest_neighbours_Å": {"Ag–In": 2.79, "Ag–Ag": 2.88, "Sr–Ag": 3.48}, "neighbours": {"Sr": "9 Ag (3 at 3.48 and 6 at 3.71 Å) and 6 In at 3.58 Å", "Ag1": "4 Ag (2 at 2.88 and 2 at 2.91 Å), 5 In (1 at 2.93 and 4 at 2.94 Å) and 1 Sr at 3.48 Å", "Ag2": "5 In at 2.79 to 3.06 Å, 4 Ag (2 at 2.91 and 2 at 3.01 Å) and 2 Sr at 3.71 Å", "In1": "9 Ag (6 at 2.91 and 3 at 2.93 Å)", "In2": "7 Ag at 2.79 to 3.06 Å, 2 In at 3.29 Å and 2 Sr at 3.58 Å"}, "lowest_mixture_of_other_formulas": [{"formula": "Ag5In", "space_group": "C2/m", "share_of_atoms": 0.545, "formation_energy_eV_per_atom": -0.04, "structure_is_from": "Alexandria"}, {"formula": "SrAgIn3", "space_group": "I4mm", "share_of_atoms": 0.455, "formation_energy_eV_per_atom": -0.415, "structure_is_by_analogy": true}], "energy_above_that_mixture_meV_per_atom": 34}, "structure": {"cell": {"a": 7.768, "c": 4.665}, "sites": [["Sr", "1a", 0, 0, 0], ["Ag", "3j", 0.4882, 0.096, 0], ["Ag", "3k", 0.1404, 0.4213, 0.5], ["In", "1c", "1/3", "2/3", 0], ["In", "3k", 0.3961, 0.2668, 0.5]], "relaxed_in": "r²SCAN", "before_relaxation": {"source": "a calculated one from the Alexandria database", "space_group": "P-6", "cell": {"a": 7.845, "c": 4.722}, "sites": [["Sr", "1a", 0, 0, 0], ["Ag", "3j", 0.4877, 0.0964, 0], ["Ag", "3k", 0.1388, 0.4202, 0.5], ["In", "1c", "1/3", "2/3", 0], ["In", "3k", 0.3956, 0.2687, 0.5]]}}, "notes_on_the_results": {"notes": ["The relaxed crystal is itself among the listed phases, one from Alexandria.", "No lower state came from starting with parallel spins."]}, "run_times": {"relaxation_and_ground_state": ["The learned potential PET-MAD, first guess at the structure, which DFT may not use (11 atoms): 19 s on 4 vCPUs (AMD EPYC).", "r²SCAN single point, 5 runs (11 atoms): from 18 s (45 k-points, spin-polarised) to 37 s (539 k-points) on 4 vCPUs (AMD EPYC), summing to 2.4 min.", "r²SCAN relaxation, 2 runs (11 atoms): 12 s (200 k-points, 4 steps) and 19 s (539 k-points, 5 steps) on 16 vCPUs (AMD EPYC).", "r²SCAN single point with band energies (11 atoms, 225 k-points, bands at 128 k-points): 19 s on 16 vCPUs (AMD EPYC).", "Together these used 24 vCPU-minutes."]}}